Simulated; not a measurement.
{"formula": "Rb2PuO3", "space_group": "C2/m", "property": "refractive index and optical absorption", "method": {"name": "r²SCAN by independent particles, moved to HSE06's gap, without excitons, local fields, phonons or spin–orbit coupling", "program": "dft", "known_error": "We have no test on magnets, and in our tests on 54 other crystals with direct gaps over 1.2 eV, it missed the refractive index measured below the gap by 3% on average."}, "notes": ["Spin–orbit coupling, which is left out, splits a partly filled f shell, and may change the gap and this spectrum markedly.", "The onsets share the error of HSE06's gap. We have no test on such magnets, and in our tests on four magnetic dioxides of actinides HSE06 missed the measured gap by 0.3 eV on average.", "Coordinates of k are in the reciprocal axes of the conventional cell.", "The remaining notes are on the crystal's structure and ground state.", "A partly filled 5f shell has several states in r²SCAN, and a calculation can end in one that is up to 0.1 eV per atom above the lowest, with another gap and another ranking of the magnetic orders.", "r²SCAN puts the filled 5f levels of plutonium too high and the empty ones too low, so the real gap may be much wider than r²SCAN's, as it was by 1.5 to 2 eV in our tests of three dioxides.", "With spin–orbit coupling a gap in r²SCAN is usually too narrow, so it needn't be nearer the real one than the gap without.", "r²SCAN can choose the wrong magnetic order, or give one to a crystal that really has none."], "caution": "Some of these results are doubtful; see the notes after them.", "values": {"refractive_index_at_long_wavelengths": 1.91, "electronic_permittivity": 3.65, "refractive_index_at_589_nm": 1.99, "refractive_index_at_589_nm_by_polarisation": {"perpendicular to the ab plane": 1.82, "along a": 2.06, "along b": 2.08}, "birefringence_at_long_wavelengths": 0.175, "birefringence_at_589_nm": 0.257, "abbe_number": 9.7, "onset_of_direct_absorption_at_1_per_μm_eV": 2.82, "onset_above_band_gap_eV": 0.0, "onset_of_direct_absorption_at_10_per_μm_eV": 3.04, "direct_absorption_at_589_nm_per_μm": 0, "efficiency_of_an_ideal_solar_cell_0.5_μm_thick_by_direct_absorption_percent": 6.8}, "structure": {"cell": {"a": 6.305, "b": 10.96, "c": 6.902, "beta": 108.28}, "sites": [["Rb", "2a", 0, 0, 0], ["Rb", "2d", 0, 0.5, 0.5], ["Rb", "4g", 0, 0.3452, 0], ["Pu", "4h", 0, 0.1672, 0.5], ["O", "4i", 0.1643, 0, 0.6824], ["O", "8j", 0.2376, 0.2001, 0.3141]], "relaxed_in": "r²SCAN", "starting_structure": "a calculated one from the Open Quantum Materials Database"}, "ground_state": {"method": "r²SCAN", "program": "dft", "energy_above_hull_meV_per_atom": 0, "magnetic_order": "ferromagnetic", "kind_of_order_is_decided_in_this_method": false}, "notes_on_the_results": {"notes": ["Every transition is moved up by 1.84 eV, which makes the least direct gap 2.82 eV, as in HSE06. That is also its band gap.", "The transition across r²SCAN's least direct gap, at a point near k = (0.2, 0.99, −0.3), is weak: its Kane energy 2|p|²/m is 0.07 eV, as a mean over polarisations. No transition at that point up to 3.0 eV higher has a mean Kane energy of 1 eV.", "Some polarisation reaches 1 per μm at 2.82 eV, and at 3.49 eV all of them do, a spread of 0.67 eV. The first polarisation lies along b and the last nearly perpendicular to the ab plane, 90° apart.", "Up to 10 eV, the mean ε₂, smoothed by 0.1 eV, has peaks of 1.5 at 3.1 eV, 1.3 at 3.9 eV and 3.3 at 7.2 eV.", "Sunlight (AM1.5G) offers 3.0 mA/cm² above the band gap of 2.82 eV, of which a film 500 nm thick on a mirror, with no reflection at its front, absorbs 2.9. With only the radiative loss of a perfect absorber with that gap, a film's efficiency would be 6.8%. That is as uncertain as the absorption near the edge.", "The shift exceeds the gap that it corrects, so the strength of the absorption near the edge is uncertain. Where that absorption is strong, the index is uncertain too, even at long wavelengths. In a magnet one shift for all transitions is crude, and those within an ion's own shell, which colour many such crystals, are missing. With Pu, spin–orbit coupling could lower the edge by anything from almost nothing to about 1.2 eV, and no value from this spectrum is corrected for that. If p, d or f levels of Pu form a band edge, spin–orbit coupling mixes them, which can brighten a weak or forbidden transition, though not one that parity forbids, and can shrink the spread between polarisations. r²SCAN misplaces the f levels of Pu, so the transitions from or to them are unreliable.", "The remaining notes are on the crystal's structure and ground state.", "The ground state's moments on plutonium are the spins alone, without the orbital moments that spin–orbit coupling brings. The real moments on plutonium, and their order, may be quite different, or they may vanish.", "The magnetic order is undecided, since the lowest states are too close to rank with confidence."]}, "run_times": {"this_property": ["HSE06 single point with band energies, 2 runs (12 atoms, 36 k-points, bands at 5 k-points, spin-polarised): 8.7 to 9.6 min each on 16 vCPUs (Intel Xeon).", "PBEsol+U single point, 2 runs (12 atoms, 18 k-points, spin-polarised): 14 to 21 s each on 4 vCPUs (Intel Xeon).", "PBEsol+U search for the lowest filling of the orbitals (12 atoms, 18 k-points, spin-polarised, light settings): 57 s on 4 vCPUs (Intel Xeon).", "r²SCAN single point with independent-particle optics, 2 runs (12 atoms, 192 k-points, spin-polarised): 71 s (1 k-point for the optics, 41 empty bands) and 8.0 min (69 empty bands, k·p interpolation between the k-points) on 16 vCPUs (Intel Xeon).", "Together these used 7.4 vCPU-hours."]}}